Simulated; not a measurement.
{"fragment": "CH3CO", "formula": "C2H3O", "face": "CoSi₂(110)", "about": "Part of a network of reactions for the thermal atomic layer deposition of CoSi2 on itself. The slab was cut from the crystal at rev-vdW-DF2's lattice (a = 5.349 Å), and is 7.6 Å thick, with its lowest 60% of atoms held and Co and Si outermost. In rev-vdW-DF2 its surface energy is 16% above that of the lowest face that was tried, (111), at chemical potentials midway between those of the film's equilibria with its two neighbouring solids. In rev-vdW-DF2's tests of this slab with Cl, CO and an adatom, a finer k-mesh than the energies' moved an energy of adsorption by up to 0.03 eV (1.8%), a wider cell (where the site was the same) by 0.02 eV (1.3%), and more held layers by 0.03 eV (1.8%), where the percentages are of those energies' mean size.", "method": "Plane-wave PAW DFT. rev-vdW-DF2 made the structures and vibrations, from starts that learned potentials proposed, and r²SCAN+rVV10, optB88-vdW and RPBE are single points on those structures. optB88-vdW is close kin to rev-vdW-DF2, so their agreement shows little, and RPBE has no dispersion, so it binds large fragments too weakly. A star marks what is adsorbed. Each fragment is alone in its cell on a clean face, where a film that grows is crowded and rough. Energies are electronic, with no zero-point energy unless they say so. The slab is Co30Si60, with its lowest 54 atoms held, in a cell of 1.21 nm² by 25 Å, with a dipole correction. Its k-mesh is 2×2 shifted for structures and 3×3 shifted for energies, which are extrapolated from a Gaussian smearing of 0.2 eV. Each energy had a search for lower electronic states. rev-vdW-DF2's also tested for a magnet, and the other methods have spin only where it found one. Free molecules and solids were relaxed in rev-vdW-DF2 too, in cells and meshes of their own, and each method has one cutoff for them and the slab. Atoms count as bonded within 1.22 times the sum of their covalent radii plus 0.1 Å, and hollows of different stacking aren't told apart. Wavenumbers are with the slab held still, so by the reduced mass the stretch of a bond to one of its atoms is too low, by up to about half where that atom is much the lighter.", "search": "The learned potential PET-MAD relaxed 112 starts, which were made by docking it at random sites. It then tried 64 changes to the lowest. Another learned potential relaxed 144 more starts. DFT relaxed 4 of the proposed structures.", "known_errors": ["Against 9 binding energies of H, O and small molecules on Ru, Rh and Ir, derived from measurements, the mean absolute error was 0.33 eV (29% of the mean size) in rev-vdW-DF2, 0.49 (43%) in r²SCAN+rVV10, 0.33 (29%) in optB88-vdW and 0.29 (25%) in RPBE. In rev-vdW-DF2, all of them were too strong. RPBE's error is mostly that of NH₃ and two alkanes, which it binds too weakly or not at all. In rev-vdW-DF2, 7 differences between them of over 0.2 eV (0.61 on average) were 25% off, and 100% had the right sign. So rev-vdW-DF2 missed our pass mark (0.2 eV and 25%, with differences under 50% off and 85% right in sign). Trends between faces are barely tested. No measured case had a halogen, a precursor or a large ligand, or was on Mo or a compound.", "A random 75 early fragments were searched again, about three times as hard and from another seed. In rev-vdW-DF2 that found a state over 0.1 eV lower (3% of a mean formation energy) in 6 of them, by at most 0.8 eV. The larger ones among them had had about 50 to 65 starts on PET-MAD, where later ones have 112."], "first_starts_that_became_something_else_on_PET-MAD": {"CH2CO* + H*": 3}, "formation_energy_eV": {"reaction": "2 CH4(g) + H2O(g) → CH3CO* + 3.5 H2(g)", "rev-vdW-DF2": 1.46, "r²SCAN+rVV10": 1.6, "optB88-vdW": 1.35, "RPBE": 2.34, "range": "0.99 eV, 59% of their mean size (0.25 eV without RPBE)", "signs": "agree"}, "in_rev-vdW-DF2": {"bonded": "C to 1 Si; O to 1 Si", "bonds_to_the_slab_Å": {"C5–Si(s)": [1.86], "O6–Si(s)": [1.78]}, "own_bonds_Å": {"C1–H2": 1.1, "C1–H3": 1.1, "C1–H4": 1.1, "C1–C5": 1.49, "C5–O6": 1.31}, "bader_charge_e": -1.13, "bader_charges_e": {"C1": 0.02, "H2": 0.05, "H3": 0.05, "H4": 0.03, "C5": 0.02, "O6": -1.29}, "work_function_eV": {"clean": 5.09, "with_it": 4.7}, "largest_move_of_a_slab_atom_Å": 0.17, "poses_and_their_eV_above_it_on_the_structures_mesh": [["C to 1 Si; O to 1 Si", 0.0], ["C to 1 Co and 1 Si; O to 1 Si", 0.07], ["C to 1 Co and 1 Si; O to 1 Co and 1 Si", 0.34]], "structure_Å": "C1 0.00 0.00 2.94; H2 -0.62 0.73 3.49; H3 -0.03 -0.95 3.50; H4 1.03 0.36 2.89; C5 -0.57 -0.21 1.58; O6 -1.80 -0.64 1.54; Si(s) 0.26 0.07 -0.07; Si(s) -2.54 -0.91 -0.06"}, "run_times": ["a search for a fragment's poses with the learned potential PET-MAD (96 atoms): 1,268 s on 16 vCPUs (Intel Xeon).", "relaxations with a learned potential, and not DFT (96 atoms): 23 s on one shared H100.", "rev-vdW-DF2 relaxation of a slab, 5 runs (90 to 96 atoms): 25 to 339 s each on 16 vCPUs (AMD EPYC, Intel Xeon).", "rev-vdW-DF2 single point on a slab, with a search for lower electronic states, 4 runs (90 to 96 atoms): 59 to 1,848 s each on 16 vCPUs (AMD EPYC, Intel Xeon).", "r²SCAN+rVV10 single point on a slab, with a search for lower electronic states, 2 runs (90 to 96 atoms): 110 to 132 s each on 16 vCPUs (AMD EPYC).", "optB88-vdW single point on a slab, with a search for lower electronic states, 2 runs (90 to 96 atoms): 61 to 154 s each on 16 vCPUs (AMD EPYC, Intel Xeon).", "RPBE single point on a slab, with a search for lower electronic states, 2 runs (90 to 96 atoms): 38 to 40 s each on 16 vCPUs (AMD EPYC).", "rev-vdW-DF2 force constants of an adsorbate by finite differences in the DFT code (96 atoms): 592 s on 16 vCPUs (AMD EPYC)."]}